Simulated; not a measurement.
{"formula": "CaHfTi2O7", "space_group": "P-1", "property": "point defect", "of": {"defect": "Li on Ca's site", "site": ["Ca", "2i", 0.0002, 0.2451, 0.0095]}, "method": {"name": "r²SCAN supercell at one k-point, searched from several starting structures in PBEsol, corrected for its size, and set against HSE06's band edges", "program": "VASP 6.6.1, with our DFT code for the band edges and the permittivity, and pydefect 0.10.1 for the correction", "known_error": "Twenty-four acceptors' levels were 0.26 eV from measured ones on average, and mostly too deep; formation energies were 0.5 eV off for Schottky and Frenkel pairs, nearly all in halides, and a like calculation of neutral oxygen vacancies was 0.8 eV off."}, "notes": ["This Li has no valence electron left to give once the defect's charge is −1, so at +1 the further holes are on the host's atoms. Only the nearest neighbours are listed, so longer bonds may be left out. In such a compound of Ti, HSE06's gap may be too wide as well as too narrow, and the levels' depths err with it. The edges' error also passes into the formation energies of charged states, and of those with a shallow or localised carrier.", "The remaining notes are on the crystal's structure and ground state.", "In a wide-gap oxide of Ti, V, Nb, Ta, Mo or W, the gap in r²SCAN is typically 0 to 15% below the measured edge of absorption, by our tests."], "values": {"host_band_gap_eV": 4.63, "stable_charges": [2, 1, -1], "transition_levels": [{"charges": "+2/+1", "above_valence_band_eV": 1.06, "below_conduction_band_eV": 3.57}, {"charges": "+1/-1", "above_valence_band_eV": 1.12, "below_conduction_band_eV": 3.51}], "formation_energy_with_fermi_level_at_valence_band_top_eV": {"+2": -0.32, "+1": 0.75, "-1": 3.0}, "formation_energy_with_fermi_level_in_mid_gap_eV": 0.69, "growth_for_these_energies": {"favours_the_defect": "most", "chemical_potentials_from_elements_at_0_K_eV": {"Li": -3.07, "Ca": -6.25}, "in_equilibrium_with": ["O₂ gas at 1000 K and 1 bar", "solid HfO₂ from the Materials Project", "solid TiO₂ from the Materials Project", "solid Li₂TiO₃ from the Materials Project"]}, "unpaired_electrons": {"+2": 1, "+1": 0, "-1": 0}}, "structure": {"cell": {"a": 7.188, "b": 7.216, "c": 11.335, "alpha": 81.03, "beta": 80.87, "gamma": 60.64}, "sites": [["Ca", "2i", 0.0002, 0.2451, 0.0095], ["Ca", "2i", 0.2527, 0.4995, 0.4998], ["Hf", "2i", 0.2544, 0.9989, 0.4756], ["Hf", "2i", 0.4993, 0.7551, 0.9739], ["Ti", "2i", 0.0838, 0.4774, 0.2531], ["Ti", "2i", 0.1272, 0.8768, 0.2454], ["Ti", "2i", 0.3589, 0.6341, 0.7475], ["Ti", "2i", 0.374, 0.1287, 0.7515], ["O", "2i", 0.0381, 0.882, 0.4178], ["O", "2i", 0.0666, 0.2226, 0.7858], ["O", "2i", 0.0775, 0.838, 0.7825], ["O", "2i", 0.1111, 0.3256, 0.4015], ["O", "2i", 0.1655, 0.3927, 0.1032], ["O", "2i", 0.2111, 0.8764, 0.0706], ["O", "2i", 0.2444, 0.4458, 0.7219], ["O", "2i", 0.2991, 0.5553, 0.2784], ["O", "2i", 0.3397, 0.9248, 0.2933], ["O", "2i", 0.3774, 0.1166, 0.5823], ["O", "2i", 0.3798, 0.705, 0.5734], ["O", "2i", 0.3808, 0.1247, 0.9207], ["O", "2i", 0.3841, 0.5344, 0.9163], ["O", "2i", 0.4438, 0.8353, 0.792]], "relaxed_in": "r²SCAN", "starting_structure": "a guess, made by putting other elements into another crystal's structure, and relaxing or resizing it with learned potentials"}, "ground_state": {"method": "r²SCAN", "program": "our DFT code", "energy_above_hull_meV_per_atom": 0, "magnetic_order": "none"}, "notes_on_the_results": {"notes": ["Charges from +3 to −1 were calculated, in a supercell of 132 atoms whose images lie 12.4 Å apart. There, at one mean-value k-point, away from Γ, VASP relaxed 17 defect structures with PBEsol, and then, with r²SCAN, the best at each charge that the defect held. A relaxation stops, often at its first step in the second functional, once it is predicted to gain under 4 meV more in the first or 8 meV in the second, and that gain is counted. One that runs out of steps may have up to 50 meV left. The size correction (after Kumagai and Oba) uses a static permittivity of 37 to 56 by axis. Of two sites it is on the one that is lowest at a charge of −1, by 0.12 eV in PBEsol. Its other charges were started only there, and on another site its levels may differ.", "Aligned by the mean electrostatic potential, HSE06's valence-band top lies 0.68 eV below r²SCAN's, and its conduction-band bottom 0.56 eV above r²SCAN's, whose gap is 3.39 eV with the supercell's settings. These values leave out spin–orbit coupling, which hardly changes the ground state's gap. Unless it is said below, a deep level stays put while those edges move, so its depth changes by that edge's shift.", "The level (+1/−1) takes more than one electron at once (negative U), and there the charge 0 lies 0.29 eV higher with its hole self-trapped (and its self-interaction taken out).", "At a charge of −1, it has 4 O at 2.01 to 2.55 Å, where Ca had 8 O at 2.38 to 2.52 Å (of which 4 O are now 2.75 to 3.04 Å away), and lies 0.5 Å off the site. At a charge of +1, it has 7 O at 1.95 to 2.63 Å, where Ca had 8 O at 2.38 to 2.52 Å (of which 1 O is now 2.75 Å away), and lies 0.4 Å off the site, and one O atom has moved 1.4 Å off its site, and two O have formed a bond of 1.48 Å. At a charge of +2, with one unpaired electron and 84% of the atoms' spin on two O, it has 5 O at 2.03 to 2.49 Å, where Ca had 8 O at 2.38 to 2.52 Å (of which 3 O are now 2.67 to 3.09 Å away), and lies 0.6 Å off the site, and one O atom has moved 1.4 Å towards the defect's site, and two O have formed a bond of 1.36 Å.", "The following capture's numbers are only for information, and aren't settled, since one of its two states is never stable. At a charge of 0 the defect can capture an electron from the conduction-band bottom, which frees 3.80 eV. The atoms then move, by 3.0 amu^½ Å in mass-weighted distance, and give 1.06 eV to phonons, so the emission peaks at 2.74 eV. Of that relaxation, 0.28 eV is the correction for the cell's size, mostly for the ions' polarisation beyond it. The motion and its forces are only those within the cell. By the forces that set off that motion, the phonons' mean energy is 58 meV, and so the Huang–Rhys factor is 18. That makes the band 0.59 eV wide at half its height in the cold, and 0.65 eV at 300 K. The two states' parabolas cross 1.8 eV up, which is the classical barrier to capture without light. Any error in HSE06's gap passes into these energies. This capture is at the level (0/−1), 0.84 eV above the valence-band top and 3.80 eV below the conduction-band bottom. That isn't among the levels above, since the state at a charge of 0 misses being stable by 0.29 eV where it comes nearest. In that state the hole traps itself. 69% of its orbital is on one O, with 7% on another O nearby. The first O's bond to Ti, of 1.91 Å, lengthens by 0.13 Å, and its 2 bonds to Hf, of 2.07 to 2.29 Å, lengthen by 0.10 Å.", "With the Fermi level at the valence-band top, the formation energy is 2.17 eV at a charge of 0. By these runs that charge is never stable.", "O₂ is taken as no richer than at 1000 K and 1 bar, and all else is at 0 K. With the Fermi level less than 0.16 eV above the valence-band top, or less than 1.63 eV below the conduction-band bottom, its energy is below zero, so it would form until it had pushed the Fermi level back."]}, "run_times": {"this_property": ["Our DFT code, r²SCAN single point (44 atoms, 24 k-points): 7 s on 16 vCPUs (AMD EPYC).", "Our DFT code, HSE06 single point with band energies (44 atoms, 12 k-points, bands at 5 k-points): 4.2 min on 16 vCPUs (AMD EPYC).", "Our DFT code, r²SCAN single point with band energies (44 atoms, 48 k-points, bands at 4 k-points): 13 s on 16 vCPUs (AMD EPYC).", "Our DFT code, r²SCAN DFPT Γ-point phonons, permittivity and Born charges with their ground state (44 atoms, 24 k-points, further k-points of its own for the field's response): 12 min on 16 vCPUs (Intel Xeon).", "pydefect, finite-size charge corrections, 27 runs: 2 to 4 s each on 4 vCPUs, summing to 65 s.", "Its runs, timed or not, include those on the perfect crystal, and any on an element, but not those behind its hull of competing phases."]}}